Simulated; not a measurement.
{"formula": "La4CuTe3", "space_group": "P2/c", "property": "magnetic ground state among collinear orders", "method": {"name": "r²SCAN+rVV10", "program": "dft", "known_error": "On metals with no moment on V to Ni or in an f shell in our tests, it told rightly whether a magnet has a net moment or is an antiferromagnet in 4 of 7, gave moments to 7 of 18 that have no magnetic order, and made weak magnets' moments several times too large. Its competing phases and elements may have used any of our builds. Put on one zero, their energies agreed within 0.13 meV per atom in nine of ten, but about one magnetic run in fifty ended in another state."}, "notes": ["The moments are spins alone, and a site's is that within a sphere whose radius is about 0.4 of its atom's shortest bond.", "A label such as La1 counts that element's sites, in the structure's order.", "The values with spin–orbit coupling rest on a further run, with no atom moved and the spins started along c. All the others leave it out."], "caution": "Some of these results are doubtful; see the notes after them.", "structure": {"cell": {"a": 7.876, "b": 9.048, "c": 7.724, "beta": 109.13}, "sites": [["La", "4g", 0.2261, 0.114, 0.0067], ["La", "4g", 0.2412, 0.3667, 0.4911], ["Cu", "2e", 0, 0.1287, 0.25], ["Te", "2e", 0, 0.6258, 0.25], ["Te", "2f", 0.5, 0.3762, 0.25], ["Te", "2f", 0.5, 0.8737, 0.25]], "relaxed_in": "r²SCAN+rVV10", "starting_structure": "a calculated one from the Alexandria database"}, "values": {"magnetic_order": "ferromagnetic", "kind_of_order_is_decided_in_this_method": false, "net_moment_μB_per_formula_unit": 0.53, "magnetisation_T": 0.024, "site_moments_μB": {"La1": 0.05, "Cu": 0.05}, "spin_polarisation_at_fermi_level_percent": -13, "with_spin_orbit": {"net_spin_moment_μB_per_formula_unit": 0.56}, "without_it_on_the_same_k_points": {"net_spin_moment_μB_per_formula_unit": 0.6}, "list_of_orders": [{"order": "parallel spins", "energy_meV_per_magnetic_atom": 0}, {"order": "no moments", "energy_meV_per_magnetic_atom": 2.2}]}, "ground_state": {"method": "r²SCAN+rVV10", "program": "dft", "energy_above_hull_meV_per_atom": 52}, "notes_on_the_results": {"notes": ["By their coarse meshes of k-points, the list's energies can be several meV off.", "The polarisation is averaged over about 0.1 eV, and is negative since it favours the minority spin.", "The magnetic order is undecided, since the lowest states are too close to rank with confidence. One of them has no moments, and the values are for another. The pairs that Te bridges at over 140° are La–Te–La at 6.75 Å (176°). DFT often gives a metal weak moments that the real one lacks, so this one's may not be real.", "No state is clearly lower than this one, of those found from seven collinear starts. The list's distances and energies, per magnetic atom, are from rougher runs with fewer k-points, on the structure relaxed from parallel spins. With the full k-points, and relaxed only where that promised a gain, the best other state lies 2.0 meV per magnetic atom higher. Most of the moment lies outside the spheres of the atoms that count as magnetic, so these energies aren't couplings between those atoms' spins. One rougher run, whose opposed spins are slight within the atomic spheres, ended 0.8 meV per magnetic atom below parallel spins, and isn't counted among the other states. The atoms that count as magnetic here are half of the La and all of the Cu."]}}